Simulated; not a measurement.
{"formula": "Au2SiS3", "space_group": "Pnnm", "property": "electric field gradients and quadrupole couplings", "method": {"name": "r²SCAN+rVV10", "program": "dft", "known_error": "These runs use's own PAW data, which differ from the ground state's."}, "notes": ["The gradients are for atoms at rest. Vzz is the tensor's principal value of largest size. A coupling is the size of eQVzz/h, for the isotope's tabulated quadrupole moment Q (Stone, IAEA, INDC(NDS)-0833, 2021). A site's number counts its element's sites in the structure's order.", "Spin–orbit coupling is left out, which can move the gradients at and beside Au. In our tests it moved some heavy elements' by next to nothing, and Bi's in Bi₂Se₃ by over half.", "The remaining notes are on the crystal's structure and ground state.", "The gap in r²SCAN+rVV10 is typically 20 to 30% too narrow, by our tests.", "With spin–orbit coupling a gap in r²SCAN+rVV10 is usually too narrow, so it needn't be nearer the real one than the gap without."], "structure": {"cell": {"a": 5.978, "b": 7.781, "c": 11.595}, "sites": [["Au", "4e", 0, 0, 0.1269], ["Au", "4f", 0, 0.5, 0.3492], ["Si", "4g", 0.3685, 0.3475, 0], ["S", "4g", 0.2754, 0.6144, 0], ["S", "8h", 0.2491, 0.7286, 0.3442]], "relaxed_in": "r²SCAN+rVV10", "starting_structure": "a guess, made by putting other elements into another crystal's structure, and relaxing or resizing it with learned potentials"}, "values": {"sites": {"Au1": {"Vzz_1e21_V_per_m2": -36.4, "asymmetry": 0.34, "Vzz_axis": "towards a neighbouring S", "isotope": "197Au", "quadrupole_coupling_size_MHz": 482, "highest_NQR_line_MHz": 245}, "Au2": {"Vzz_1e21_V_per_m2": -45.7, "asymmetry": 0.3, "Vzz_axis": "towards a neighbouring S", "isotope": "197Au", "quadrupole_coupling_size_MHz": 605, "highest_NQR_line_MHz": 307}, "Si": {"Vzz_1e21_V_per_m2": 1.09, "asymmetry": 0.25}, "S1": {"Vzz_1e21_V_per_m2": -12.9, "asymmetry": 0.72, "isotope": "33S", "quadrupole_coupling_size_MHz": 21.7, "highest_NQR_line_MHz": 11.8}, "S2": {"Vzz_1e21_V_per_m2": 8.56, "asymmetry": 0.53, "isotope": "33S", "quadrupole_coupling_size_MHz": 14.4, "highest_NQR_line_MHz": 7.5}}}, "ground_state": {"method": "r²SCAN+rVV10", "program": "dft", "energy_above_hull_meV_per_atom": 60, "magnetic_order": "none"}, "notes_on_the_results": {"notes": ["By Löwdin's projections in the DFT code, Au1's d orbitals hold 9.72 electrons, and dxy + dx²−y² − (dxz + dyz)/2 − dz² is +0.21, with z along the axis of Vzz; Au2's d orbitals hold 9.70 electrons, and dxy + dx²−y² − (dxz + dyz)/2 − dz² is +0.22, with z along the axis of Vzz. These counts move charge from anions to cations, so they compare only between sites with like neighbours, and to about 0.03 electron. A positive imbalance makes Vzz more positive, but uneven p orbitals, which aren't counted, often outweigh it.", "The gradient at Au1 and Au2 is less sure than the known error says. Those of linear gold(I) were 11 to 38% too small, and those of square-planar gold(III) up to 1.9 mm/s off, most of all where the measured one is near zero.", "The remaining notes are on the crystal's structure and ground state.", "The crystal's relaxation began in space group P2_1/c with 24 atoms in the primitive cell, and ended within 0.03 Å of the higher symmetry of space group Pnnm."]}, "run_times": {"this_property": ["r²SCAN+rVV10 single point with electric field gradients (24 atoms, 80 k-points): 30 s on 4 vCPUs (Intel Xeon).", "r²SCAN+rVV10 single point (24 atoms, 80 k-points): 26 s on 16 vCPUs (Intel Xeon).", "Together these used 8.9 vCPU-minutes."]}}